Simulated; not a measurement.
{"material": "amorphous SiO₂/largely crystalline HfO₂ with an oxide layer of 50% B and 50% Mg", "family": "dipole layers between amorphous silica and largely crystalline hafnia", "design": {"dopant": "Mg", "codopant": "B", "share": 50}, "added_cations_1e14_per_cm2": {"B": 3.63, "Mg": 3.63}, "method": "Learned potentials made this structure. NEP89 quenched the two films, and PET-MAD relaxed them, and then, with every mass set to 25 u, melted the middle of the stack at 5000 K, held it at 3200 K for 4.5 ps, cooled it to 1400 K in 9 ps and then to 100 K, and relaxed it. r²SCAN at 500 eV (PAW, Γ point, dipole correction) then relaxed it for up to 12 steps, towards 0.12 eV/Å. Atoms tagged 0 stayed where the potentials put them, and those tagged 2 moved as one body. The undoped stacks' and crystalline oxides' values were calculated beforehand in the DFT code, with the same PAW files. A threshold shift is the vacuum step of a blank, which is the same stack with a layer of HfO₂, less this stack's.", "check_against_measurements": "This method missed its check: for six elements, differences between mean shifts were 0.32 V off, where 0.25 was allowed and predicting no change gives 0.44. That supports a large change's direction, and not its size. The other quantities are unchecked.", "limits": "There is no silicon channel, gate metal or fixed charge, and the layer was put at the interface by hand. The potentials have no explicit long-range electrostatics. PET-MAD's energies favour large dipoles more than r²SCAN's do, so it probably exaggerates differences between layers. The slab's free faces can set its gap. The melt's height is fixed by an assumed volume for each oxide, which the added thickness mostly repeats.", "note": "This is one small glass. Its step scatters from glass to glass by 0.6 to 1.2 V, depending on the layer, so only the mean of many is a prediction. A state's shares are as the DFT code divides it among the atoms, and another division would give other shares.", "zero_of_the_shifts": "The blank only adds HfO₂ to HfO₂, which should shift nothing, yet its vacuum step lies 0.26 ± 0.05 V from that of the stack with no layer, for an unknown cause. So the zero of these shifts is unsure by about that much, and those from the blank were mostly more negative than the measured ones. This layer's mean shift is negative from the blank and positive from the stack with no layer, so the calculation doesn't show which way it moves a threshold.", "threshold_shift_of_all_cells_V": {"mean": -0.23, "standard_error": 0.079, "cells": 127, "mean_from_the_stack_with_no_layer": 0.039}, "r2SCAN": {"vacuum_step_hafnia_less_silica_eV": -1.524, "slab_gap_eV": 3.878, "highest_filled_state_shares": {"O": 0.94, "Si": 0.0, "Hf": 0.0, "B": 0.03, "Mg": 0.03}, "lowest_empty_state_shares": {"O": 0.39, "Si": 0.0, "Hf": 0.6, "B": 0.0, "Mg": 0.0}, "threshold_shift_V": 0.101, "largest_force_left_eV_per_angstrom": 0.05, "dopants": {"B": {"effective_coordination_number": 2.89, "oxygen_bond_angstrom": 1.372, "share_of_its_oxygens_on_Si": 0.25, "share_of_its_oxygens_on_Hf": 0.5}, "Mg": {"effective_coordination_number": 3.68, "oxygen_bond_angstrom": 2.002, "share_of_its_oxygens_on_Si": 0.54, "share_of_its_oxygens_on_Hf": 0.31}}, "Si_O_Si_bridges": 42, "oxygens_on_one_Si": 12, "O_O_bonds": 0}, "structure_from_the_learned_potentials": {"cell_angstrom": [10.5, 10.5, 28.0], "elements": "O O Si O O O O O O Si Si O Si Si Si O O O Si O O O Si O O O Si Si O O Si O O O Si O Si O O Si O O O O O Si O Si O Si Si O O Si Si Si O O O O O Si O O O O Si Si O O O O Hf Hf O Hf O O Hf O Hf O O Hf Hf O Hf O Hf O O O O O O Hf O O O O O Hf O Hf O O Hf Hf O O Hf O O O O O O O O O Hf O O O O Hf O O Hf Hf Hf O O Hf O Hf Hf O O O O O Hf O B O Mg O O O B Mg Mg B O O O B Mg O O O", "tags": "100001000111110101000100000111101001000111011101100111001001000100101010111212121111222121222211111122111121212122212122121122121111222222221122111111111111111111", "positions_angstrom": [[5.21, 4.492, 9.974], [2.27, 1.735, 8.202], [4.449, 5.534, 6.004], [8.019, 7.15, 5.012], [8.524, 3.012, 6.236], [0.786, 4.284, 10.175], [5.318, 6.712, 5.263], [0.569, 9.319, 8.452], [6.514, 10.289, 7.502], [3.013, 0.781, 9.367], [2.779, 8.77, 13.848], [5.889, 9.109, 9.595], [10.015, 1.388, 13.815], [2.199, 1.029, 12.299], [6.81, 8.898, 8.319], [8.842, 1.034, 12.75], [5.598, 1.404, 5.639], [8.376, 8.926, 8.949], [6.651, 0.181, 5.904], [6.735, 7.722, 7.209], [9.37, 0.597, 7.655], [1.376, 7.926, 13.859], [8.494, 4.187, 7.349], [1.124, 5.967, 8.127], [9.398, 8.479, 6.702], [2.342, 7.92, 6.98], [1.857, 1.486, 6.614], [9.638, 4.045, 9.959], [4.535, 0.914, 9.982], [3.113, 3.67, 15.715], [7.932, 1.866, 11.696], [7.057, 4.287, 8.049], [10.114, 3.24, 19.244], [2.818, 5.676, 5.91], [5.484, 4.293, 8.394], [9.675, 5.184, 15.297], [4.62, 2.615, 6.137], [8.17, 0.663, 5.467], [8.886, 5.684, 6.932], [5.302, 8.0, 12.324], [2.559, 10.16, 13.064], [5.263, 6.905, 11.103], [1.88, 10.378, 6.382], [3.786, 7.809, 12.954], [6.887, 2.681, 12.653], [1.432, 5.732, 9.717], [4.791, 5.529, 7.599], [6.548, 3.198, 14.148], [5.34, 9.592, 11.926], [1.972, 9.331, 7.615], [1.638, 6.504, 6.661], [8.93, 2.829, 10.841], [0.851, 1.673, 12.921], [4.318, 5.642, 10.707], [9.27, 1.555, 6.332], [6.573, 7.714, 5.59], [0.872, 6.806, 10.818], [0.367, 1.914, 6.055], [4.869, 4.063, 5.404], [7.028, 0.853, 10.78], [4.868, 2.918, 7.738], [9.285, 6.987, 6.05], [3.149, 9.836, 8.607], [3.545, 5.177, 12.054], [9.59, 3.572, 8.377], [6.321, 9.27, 5.117], [5.705, 10.424, 10.57], [9.541, 9.507, 7.958], [2.064, 0.818, 10.689], [3.066, 2.214, 5.817], [3.054, 5.922, 9.74], [0.346, 6.641, 5.659], [4.697, 4.53, 18.868], [8.476, 4.576, 18.946], [10.08, 0.558, 19.312], [3.106, 0.705, 21.451], [6.582, 0.436, 19.277], [8.355, 9.797, 20.972], [4.882, 9.548, 18.789], [6.604, 7.392, 22.986], [10.03, 1.924, 17.751], [3.364, 2.104, 12.625], [10.028, 5.767, 19.284], [3.354, 3.824, 13.491], [10.105, 5.953, 21.462], [3.101, 4.579, 22.936], [8.359, 3.288, 22.559], [2.968, 8.645, 18.61], [4.857, 8.54, 22.556], [6.785, 8.427, 18.61], [1.357, 7.069, 21.17], [4.854, 1.824, 21.166], [4.856, 7.071, 21.168], [3.103, 9.829, 22.919], [7.725, 4.341, 14.518], [6.658, 1.583, 17.268], [8.432, 0.482, 17.324], [8.131, 3.072, 17.612], [2.865, 3.318, 18.74], [3.172, 5.968, 15.386], [10.104, 7.391, 22.985], [3.106, 5.952, 21.462], [3.327, 0.549, 19.322], [1.279, 4.663, 18.832], [0.676, 3.531, 17.026], [6.536, 2.101, 15.339], [6.605, 5.955, 21.46], [1.184, 4.864, 15.637], [10.109, 2.138, 22.979], [8.451, 8.205, 11.976], [8.356, 8.543, 22.557], [3.091, 5.726, 19.373], [8.36, 4.547, 20.98], [1.36, 1.823, 21.16], [1.351, 9.795, 20.972], [4.693, 5.09, 16.962], [6.608, 9.835, 22.928], [1.402, 0.93, 17.507], [4.861, 9.796, 20.973], [10.11, 4.581, 22.937], [1.144, 9.601, 18.59], [3.106, 2.135, 22.986], [6.594, 5.313, 19.305], [5.243, 2.714, 18.148], [4.851, 4.545, 20.98], [4.855, 3.288, 22.561], [4.889, 0.339, 17.215], [6.606, 4.582, 22.93], [2.879, 7.649, 16.786], [3.316, 1.684, 17.741], [8.406, 9.675, 18.9], [1.143, 8.702, 16.75], [8.354, 7.072, 21.168], [10.107, 0.704, 21.453], [6.605, 2.141, 22.982], [1.356, 8.539, 22.557], [6.605, 0.706, 21.454], [3.108, 7.389, 22.988], [10.105, 9.833, 22.928], [8.357, 1.823, 21.166], [4.979, 7.843, 17.415], [9.976, 8.557, 18.8], [1.358, 3.288, 22.558], [1.356, 4.544, 20.977], [6.339, 7.558, 17.558], [3.399, 8.891, 15.316], [10.424, 8.864, 14.983], [10.216, 0.292, 14.927], [8.699, 7.919, 14.362], [8.898, 5.424, 10.208], [7.966, 8.012, 13.185], [7.864, 6.377, 15.207], [9.382, 7.162, 10.739], [9.061, 4.076, 14.77], [1.542, 4.745, 13.657], [7.163, 6.76, 16.91], [5.22, 4.082, 14.092], [3.784, 4.901, 16.018], [1.837, 6.439, 12.572], [6.541, 7.693, 13.362], [1.516, 6.013, 17.253], [9.687, 2.881, 14.562]]}, "structure_after_r2SCAN": {"cell_angstrom": [10.5, 10.5, 28.0], "elements": "O O Si O O O O O O Si Si O Si Si Si O O O Si O O O Si O O O Si Si O O Si O O O Si O Si O O Si O O O O O Si O Si O Si Si O O Si Si Si O O O O O Si O O O O Si Si O O O O Hf Hf O Hf O O Hf O Hf O O Hf Hf O Hf O Hf O O O O O O Hf O O O O O Hf O Hf O O Hf Hf O O Hf O O O O O O O O O Hf O O O O Hf O O Hf Hf Hf O O Hf O Hf Hf O O O O O Hf O B O Mg O O O B Mg Mg B O O O B Mg O O O", "tags": "100001000111110101000100000111101001000111011101100111001001000100101010111212121111222121222211111122111121212122212122121122121111222222221122111111111111111111", "positions_angstrom": [[5.193, 4.493, 9.972], [2.27, 1.735, 8.202], [4.449, 5.534, 6.004], [8.019, 7.15, 5.012], [8.524, 3.012, 6.236], [0.781, 4.276, 10.172], [5.318, 6.712, 5.263], [0.569, 9.319, 8.452], [6.514, 10.289, 7.502], [2.98, 0.772, 9.363], [2.661, 8.752, 13.786], [5.853, 9.097, 9.567], [9.884, 1.397, 13.737], [2.071, 1.006, 12.244], [6.81, 8.898, 8.319], [8.715, 1.008, 12.688], [5.598, 1.404, 5.639], [8.373, 8.924, 8.95], [6.651, 0.181, 5.904], [6.735, 7.722, 7.209], [9.37, 0.597, 7.655], [1.266, 7.9, 13.795], [8.494, 4.187, 7.349], [1.124, 5.967, 8.127], [9.398, 8.479, 6.702], [2.342, 7.92, 6.98], [1.857, 1.486, 6.614], [9.632, 4.038, 9.957], [4.486, 0.92, 9.993], [2.916, 3.646, 15.573], [7.862, 1.864, 11.61], [7.057, 4.287, 8.049], [9.862, 3.272, 19.041], [2.818, 5.676, 5.91], [5.484, 4.293, 8.394], [9.469, 5.199, 15.154], [4.62, 2.615, 6.137], [8.17, 0.663, 5.467], [8.886, 5.684, 6.932], [5.225, 8.01, 12.287], [2.398, 10.146, 13.029], [5.209, 6.914, 11.071], [1.88, 10.378, 6.382], [3.696, 7.839, 12.881], [6.781, 2.697, 12.506], [1.414, 5.728, 9.704], [4.791, 5.529, 7.599], [6.385, 3.176, 13.998], [5.307, 9.6, 11.898], [1.972, 9.331, 7.615], [1.638, 6.504, 6.661], [8.907, 2.812, 10.805], [0.726, 1.674, 12.848], [4.28, 5.642, 10.68], [9.27, 1.555, 6.332], [6.573, 7.714, 5.59], [0.837, 6.814, 10.777], [0.367, 1.914, 6.055], [4.869, 4.063, 5.404], [6.996, 0.84, 10.679], [4.868, 2.918, 7.738], [9.285, 6.987, 6.05], [3.149, 9.836, 8.607], [3.469, 5.188, 12.007], [9.59, 3.572, 8.377], [6.321, 9.27, 5.117], [5.664, 10.417, 10.531], [9.541, 9.507, 7.958], [1.973, 0.771, 10.64], [3.066, 2.214, 5.817], [3.034, 5.919, 9.699], [0.346, 6.641, 5.659], [4.446, 4.537, 18.701], [8.22, 4.617, 18.749], [9.839, 0.591, 19.136], [2.85, 0.72, 21.266], [6.342, 0.476, 19.089], [8.1, 9.812, 20.787], [4.653, 9.575, 18.616], [6.349, 7.407, 22.8], [9.791, 1.938, 17.565], [3.254, 2.062, 12.552], [9.784, 5.788, 19.095], [3.182, 3.794, 13.376], [9.85, 5.968, 21.277], [2.846, 4.594, 22.751], [8.103, 3.303, 22.373], [2.754, 8.648, 18.481], [4.601, 8.555, 22.371], [6.582, 8.459, 18.454], [1.101, 7.084, 20.985], [4.598, 1.839, 20.98], [4.6, 7.086, 20.982], [2.848, 9.844, 22.734], [7.531, 4.33, 14.403], [6.42, 1.592, 17.097], [8.203, 0.511, 17.144], [7.872, 3.096, 17.442], [2.629, 3.329, 18.599], [2.961, 5.942, 15.177], [9.848, 7.406, 22.8], [2.85, 5.967, 21.277], [3.07, 0.563, 19.136], [1.034, 4.67, 18.648], [0.478, 3.522, 16.845], [6.367, 2.053, 15.154], [6.349, 5.97, 21.274], [0.972, 4.849, 15.459], [9.854, 2.154, 22.794], [8.357, 8.189, 11.919], [8.1, 8.558, 22.372], [2.839, 5.751, 19.18], [8.105, 4.562, 20.794], [1.104, 1.838, 20.975], [1.095, 9.81, 20.787], [4.438, 5.141, 16.812], [6.352, 9.85, 22.743], [1.167, 0.947, 17.338], [4.605, 9.811, 20.788], [9.855, 4.596, 22.751], [0.942, 9.637, 18.426], [2.85, 2.15, 22.8], [6.337, 5.339, 19.14], [4.989, 2.744, 17.935], [4.596, 4.56, 20.794], [4.599, 3.303, 22.375], [4.639, 0.358, 17.041], [6.35, 4.597, 22.745], [2.691, 7.608, 16.689], [3.075, 1.718, 17.557], [8.19, 9.709, 18.717], [0.98, 8.696, 16.618], [8.098, 7.087, 20.983], [9.852, 0.719, 21.267], [6.35, 2.156, 22.796], [1.1, 8.554, 22.372], [6.35, 0.721, 21.268], [2.852, 7.404, 22.803], [9.849, 9.848, 22.742], [8.101, 1.838, 20.98], [4.775, 7.826, 17.314], [9.756, 8.6, 18.605], [1.103, 3.303, 22.373], [1.1, 4.559, 20.792], [6.138, 7.554, 17.441], [3.274, 8.862, 15.252], [10.304, 8.877, 14.898], [10.093, 0.319, 14.866], [8.597, 7.934, 14.314], [8.892, 5.414, 10.209], [7.88, 8.014, 13.133], [7.658, 6.392, 15.074], [9.347, 7.178, 10.691], [8.866, 4.08, 14.642], [1.354, 4.698, 13.492], [6.956, 6.739, 16.794], [5.046, 4.039, 13.972], [3.567, 4.899, 15.846], [1.756, 6.429, 12.52], [6.455, 7.675, 13.329], [1.3, 6.003, 17.062], [9.516, 2.894, 14.447]]}, "run_times": ["melt and quench of 2 cells with the learned potential PET-MAD, 64 runs (162 atoms): 2,674 to 4,575 s each on 4 vCPUs (AMD EPYC, Intel Xeon).", "r²SCAN relaxation, 128 runs (162 atoms): 99 to 1,332 s each on 16 vCPUs (AMD EPYC, Intel Xeon).", "HSE06 single point, 4 runs (162 atoms): 365 to 832 s each on 16 vCPUs (AMD EPYC, Intel Xeon)."]}